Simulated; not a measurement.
{"formula": "Ti2FeNi", "space_group": "P4/mmm", "property": "Bader charges", "method": {"name": "r²SCAN, with Bader's analysis of the density", "program": "our DFT code", "known_error": "In our tests on over 100 crystals, our DFT code's and VASP's mean charges of an element differed by 0.01 e in the median, and by about 0.3 e at most, in perchlorates, where our DFT code's match a calculation with all the electrons."}, "notes": ["A Bader charge is not an oxidation state: in a salt it's usually smaller, and in an alloy it also counts how the atoms share the space.", "Our own script averages the atoms' charges, and gives any maximum of the density on a bond between two like atoms of a non-metal or metalloid to those atoms.", "Electrons between the atoms, as in an electride, count as an atom's unless the density has a maximum there.", "The remaining notes are on the crystal's structure and ground state.", "r²SCAN puts the magnetic metals Cr, Fe and Co too low in energy beside many of their compounds, so one that has been made can seem unstable, most of all where that element is among its competing phases.", "r²SCAN can give a metal moments that are too large, or that the real one lacks, and can choose the wrong order."], "caution": "The crystal's structure or ground state is in some doubt; see the notes after the results.", "structure": {"cell": {"a": 3.006, "c": 5.897}, "sites": [["Ti", "2g", 0, 0, 0.2451], ["Fe", "1c", 0.5, 0.5, 0], ["Ni", "1d", 0.5, 0.5, 0.5]], "relaxed_in": "r²SCAN", "starting_structure": "a calculated one from the Alexandria database"}, "values": {"mean_charges_e": {"Ti": 1.28, "Fe": -1.24, "Ni": -1.32}, "mean_basin_volumes_Å3": {"Ti": 10.0, "Fe": 16.4, "Ni": 16.8}}, "ground_state": {"method": "r²SCAN", "program": "our DFT code", "energy_above_hull_meV_per_atom": 21, "magnetic_order": "ferromagnetic", "kind_of_order_is_decided_in_this_method": false}, "notes_on_the_results": {"notes": ["The remaining notes are on the crystal's structure and ground state.", "The magnetic order is undecided, since the lowest states are too close to rank with confidence."]}, "run_times": {"this_property": ["Our DFT code, r²SCAN single point with Bader charges (4 atoms, 3,872 k-points, spin-polarised): 90 s on 4 vCPUs (AMD EPYC)."]}}